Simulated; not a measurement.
{"formula": "LaBr3", "space_group": "P6_3/m", "property": "the cohesive energy", "method": {"name": "diffusion Monte Carlo on cohesion, starting from the crystal as relaxed in r²SCAN+rVV10", "program": "QMCPACK 4.4.0; Quantum ESPRESSO 7.5", "as_run": ["QMCPACK calculated the energy by diffusion Monte Carlo, with the nodes of LDA's orbitals, for the structure that r²SCAN+rVV10 relaxed, and moved no atom."], "by_quantity": ["cohesive energy: diffusion Monte Carlo"], "in_general": "Fixed-node diffusion Monte Carlo on LDA's orbitals with ccECP pseudopotentials, extrapolated from two supercells and two time steps, without vibrations or spin–orbit coupling. In our tests this set-up missed twelve simple crystals' measurements without zero-point energy (Goldzak et al., 2022) by 0.05 eV per atom on average and 0.12 at most. r²SCAN's average was 0.06. This set-up missed some compounds of Ti or later groups' metals by up to 0.8. Quantum ESPRESSO gives the crystal's orbitals and size corrections, and QMCPACK its energy. The free atoms are QMCPACK's on PySCF's orbitals, or PySCF's alone for H, Li, Be, Na and Mg. Our own scripts extrapolate the energies.", "caveats": ["Spin–orbit coupling, which is left out, lowers the free atoms by about 0.13 eV per atom, by measured or calculated levels, so the cohesive energy of LaBr₃ is too high by up to about that much, here and in a functional alike.", "The error is that of the walks' statistics and of the extrapolation from two supercells to an endless crystal, with an allowance for the fixed nodes and the pseudopotentials. That allowance, 0.06 eV per atom, mostly cancels between two forms of one formula. But a run scatters by about 0.02, or about its statistical error where that is larger, and such scatter doesn't cancel."]}, "notes": ["QMCPACK calculated the energy by diffusion Monte Carlo, with the nodes of LDA's orbitals, for the structure that r²SCAN+rVV10 relaxed, and moved no atom.", "The error is that of the walks' statistics and of the extrapolation from two supercells to an endless crystal, with an allowance for the fixed nodes and the pseudopotentials. That allowance, 0.06 eV per atom, mostly cancels between two forms of one formula. But a run scatters by about 0.02, or about its statistical error where that is larger, and such scatter doesn't cancel. The statistical error is a chosen aim, which longer walks would lower."], "caution": "Some of these results are doubtful; see the notes after them.", "values": {"cohesive_energy_by_diffusion_Monte_Carlo_in_eV_per_atom": 4.51, "correction_by_diffusion_Monte_Carlo_to_the_cohesive_energy_in_eV_per_atom": 0.04}, "structure": {"cell": {"a": 7.964, "c": 4.509}, "sites": [["La", "2c", "1/3", "2/3", 0.25], ["Br", "6h", 0.3841, 0.086, 0.25]], "relaxed_in": "r²SCAN+rVV10", "starting_structure": "a measured one from the Crystallography Open Database"}, "notes_on_the_results": {"notes": ["Cohesive energy by diffusion Monte Carlo: 4.51 ± 0.09 eV per atom, from free atoms with the same pseudopotentials, without zero-point motion.", "r²SCAN+rVV10 itself gives 4.47 eV per atom, so the correction by diffusion Monte Carlo is 0.04 ± 0.09.", "The walks were in supercells of 8 and 32 atoms at a time step of 0.025 Ha⁻¹, and in the smaller at 0.05 too. Their cohesive energies were first corrected in LDA, by +0.191 and +0.000 eV per atom for their k-points, and by −0.714 and −0.179 for their size, after Kwee, Zhang and Krakauer (2008). The extrapolation to an endless crystal then changes the larger's by +0.050, and that to no time step by −0.022. The walks' statistics alone give an error of 0.033. Spin–orbit coupling, which is left out, lowers the free atoms by about 0.13 eV per atom, by measured or calculated levels, so the cohesive energy of LaBr₃ is too high by up to about that much, here and in a functional alike. In our tests, repeated runs of single compounds of Sc, Y and La differed by up to about 0.2 eV per atom, so the cohesive energy of LaBr₃ may be less sure than its error suggests."], "on_the_method": {"caveats": ["In our tests, repeated runs of single compounds of Sc, Y and La differed by up to about 0.2 eV per atom, so the cohesive energy of LaBr₃ may be less sure than its error suggests."], "uncertainty_of_the_calculation": {"cohesive energy": "0.09 eV per atom"}}}, "run_times": {"this_calculation": ["Quantum ESPRESSO, LDA ground states without and with the KZK finite-size correction (8 atoms, 4×4×4 k-mesh, 150 Ry cutoff): 1.8 min on 16 vCPUs (AMD EPYC)."]}}